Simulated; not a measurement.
{"formula": "K2UTe2Se", "space_group": "C2/m", "property": "relaxed structure and formation energy", "method": {"name": "r²SCAN+rVV10", "program": "dft", "known_error": "On compounds of Pa to Cm in our tests, with or without rVV10, it missed over 50 measured formation enthalpies by 0.07 to 0.08 eV per atom and 147 volumes by 2.2% on average. Its competing phases and elements may have used any of our builds. Put on one zero, their energies agreed within 0.13 meV per atom in nine of ten, but about one magnetic run in fifty ended in another state."}, "notes": ["A learned potential took the relaxation's first steps, and DFT finished it. No distortion of lower symmetry was looked for, except any that an order of spins or orbitals brings, so the crystal may be unstable against one.", "The values with spin–orbit coupling rest on a further run, with no atom moved and the spins started along c. All the others leave it out. With Pa to Cm we haven't tested the coupling's effect on the formation energy against measurement, and it can differ much between functionals and between programs.", "The hull is built from a list of measured and predicted phases of these elements, in the same method. Most of those were relaxed by a learned potential and then loosely by DFT, which in a few left the potential's cell as it was.", "In our tests the cohesive energies of Th to Cm missed by up to 1 eV per atom.", "A label such as K1 counts that element's sites, in the structure's order.", "Our list of phases has no other structure of this formula, so none was compared.", "A partly filled 5f shell has several states in r²SCAN, and a calculation can end in one that is up to 0.1 eV per atom above the lowest, with another gap and another ranking of the magnetic orders. In our tests, r²SCAN's volumes for metals with moments on uranium ran from 4% too small to 7% too large.", "The moments on uranium are the spins alone, without the orbital moment, which opposes the spin and is usually as large or larger. The real moments on uranium, and their order, may be quite different, and in many such metals they vanish.", "Uranium has no stable isotope, so this crystal is radioactive.", "Its two gaps alone don't show whether spin–orbit coupling has inverted the bands.", "r²SCAN+rVV10 can give a metal moments that are too large, or that the real one lacks, and can choose the wrong order."], "caution": "Some of these results are doubtful; see the notes after them.", "structure": {"cell": {"a": 7.893, "b": 13.492, "c": 8.248, "beta": 108.22}, "sites": [["K", "2a", 0, 0, 0], ["K", "2d", 0, 0.5, 0.5], ["K", "4g", 0, 0.3571, 0], ["U", "4h", 0, 0.1588, 0.5], ["Te", "8j", 0.2436, 0.185, 0.2755], ["Se", "4i", 0.1953, 0, 0.7019]], "relaxed_in": "r²SCAN+rVV10", "before_relaxation": {"source": "a calculated one, made by putting other elements into a structure from the Materials Project or the Crystallography Open Database and relaxing it with the learned potential PET-OMat", "space_group": "C2/m", "cell": {"a": 7.938, "b": 13.63, "c": 8.433, "beta": 108.31}, "sites": [["K", "2a", 0, 0, 0], ["K", "2d", 0, 0.5, 0.5], ["K", "4g", 0, 0.3534, 0], ["U", "4h", 0, 0.158, 0.5], ["Te", "8j", 0.244, 0.1862, 0.2822], ["Se", "4i", 0.1908, 0, 0.699]]}}, "values": {"formation_energy_eV_per_atom": -1.353, "energy_above_hull_meV_per_atom": 1, "cohesive_energy_eV_per_atom": 3.95, "band_gap_eV": 0.0, "states_at_fermi_level_per_eV_per_atom": 0.17, "unenhanced_sommerfeld_coefficient_mJ_per_K2_per_mol_of_atoms": 0.39, "density_g_per_cm3": 5.18, "volume_Å3_per_atom": 34.76, "magnetic_order": "ferromagnetic", "kind_of_order_is_decided_in_this_method": false, "net_moment_μB_per_formula_unit": 2.0, "formation_energy_with_spin_orbit_eV_per_atom": -1.354, "band_gap_with_spin_orbit_eV": 0.08, "dimensions_of_bonding": 3, "is_polar": false, "nearest_neighbours_Å": {"U–Se": 2.85, "U–Te": 3.08, "K–Se": 3.29, "K–Te": 3.38}, "neighbours": {"K1": "2 Se at 3.29 Å and 4 Te at 3.52 Å [KSe₂Te₄ octahedron, angles 79 to 101°]", "K2": "2 Se at 3.33 Å and 4 Te at 3.38 Å [KSe₂Te₄ octahedron, angles 83 to 97°]", "K3": "4 Te (2 at 3.39 and 2 at 3.53 Å) and 2 Se at 3.44 Å [KTe₄Se₂ octahedron, angles 77 to 112°]", "U": "2 Se at 2.85 Å and 4 Te (2 at 3.08 and 2 at 3.10 Å) [USe₂Te₄ octahedron, angles 82 to 96°]", "Te": "2 U at 3.08 and 3.10 Å and 4 K at 3.38 to 3.53 Å", "Se": "2 U at 2.85 Å (97° apart) and 4 K (1 at 3.29, 1 at 3.33 and 2 at 3.44 Å)"}, "shortest_distances_of_other_pairs_Å": {"K–K": 3.86}, "lowest_mixture_of_other_formulas": [{"formula": "K2UTe3", "space_group": "C2/m", "share_of_atoms": 0.667, "formation_energy_eV_per_atom": -1.228, "structure_is_from": "the Materials Project"}, {"formula": "K2USe3", "space_group": "C2/m", "share_of_atoms": 0.333, "formation_energy_eV_per_atom": -1.606, "structure_is_by_analogy": true}], "energy_above_that_mixture_meV_per_atom": 1}, "notes_on_the_results": {"notes": ["The states at the Fermi level are averaged over about 0.1 eV. Its bands overlap so little that this average may be what gives it most of them, so they and the Sommerfeld coefficient are only rough.", "Through its 4 Te and 2 Se, U shares edges with 3 U. That count leaves out K.", "The formation energy is relative to bcc K, α-U, trigonal Te and trigonal Se.", "The magnetic order is undecided, since an order that lay near or below parallel spins in rougher runs has no final run on this structure.", "The gap depends on the magnetic order: on the k-points of the final runs in r²SCAN+rVV10, an order with opposed spins at +18.7 meV per U has a gap of about 0.4 eV, where the given order has none.", "Any gap is under 0.05 eV, as the valence and conduction bands touch or nearly do. DFT can miss strong correlation in the 5f bands of uranium, so the real states at the Fermi level may be quite different.", "Its bands, in r²SCAN+rVV10, touch or overlap only slightly, and that functional can close a real gap."]}, "run_times": {"relaxation_and_ground_state": ["The learned potential PET-OMat, first guess at the structure, which DFT may not use (12 atoms): 7 s on 4 vCPUs (AMD EPYC).", "r²SCAN+rVV10 single point (12 atoms, 3×3×3 k-mesh, spin-polarised): 3.0 min on 4 vCPUs (Intel Xeon).", "r²SCAN+rVV10 single point, 8 runs (spin-polarised): from 77 s (12 atoms, 108 k-points, light settings) to 5.6 min (12 atoms, 240 k-points) on 16 vCPUs (Intel Xeon), summing to 17 min.", "r²SCAN+rVV10 relaxation, 7 runs (spin-polarised): from 4.8 min (24 atoms, 30 k-points, 5 steps) to 16 min (24 atoms, 60 k-points, 4 steps) on 16 vCPUs, summing to 57 min.", "r²SCAN+rVV10 single point, 18 runs: from 12 s (12 atoms, 5×5×5 k-mesh, light settings) to 3.7 min (24 atoms, 120 k-points, spin-polarised) on 16 vCPUs, summing to 34 min.", "r²SCAN+rVV10 single point with band energies, 5 runs (12 atoms, 252 k-points, spin-polarised): from 94 s to 4.0 min (both of those: bands at 34 k-points) on 16 vCPUs (Intel Xeon), summing to 15 min.", "r²SCAN+rVV10 single point with density of states (12 atoms, 48 k-points, 384-point k-mesh for the density of states, spin-polarised): 2.3 min on 16 vCPUs (Intel Xeon).", "r²SCAN+rVV10+SOC single point with density of states (12 atoms, 48 k-points, 384-point k-mesh for the density of states): 28 min on 16 vCPUs (Intel Xeon).", "r²SCAN+rVV10+SOC single point with band energies, 2 runs (12 atoms, 48 k-points): 69 s (bands at 17 k-points) and 73 s (with a search for the band edges over many further k-points) on 16 vCPUs (Intel Xeon).", "Together these used 42 vCPU-hours."]}}